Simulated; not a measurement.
{"formula": "SrNb5Se8", "space_group": "C2/m", "property": "magnetic moments under pressure", "method": {"name": "r²SCAN, from cells of slightly less and more volume with the shape and atoms relaxed, at 0 K", "program": "dft", "known_error": "In our tests of r²SCAN on three strongly magnetic metals, the net moment's fall with pressure was within 12% of the measured one in two of them, but three times too small in YFe₂, and in 29 crystals whose d ln m/d ln V was 1 or more, another meta-GGA found no magnetic order in half, and typically differed by a factor of two in the rest."}, "caution": "The crystal's structure or ground state is in some doubt; see the notes after the results.", "values": {"log_moment_slope_with_log_volume": 3.25, "hydrostatic_bulk_modulus_GPa": 83.7}, "structure": {"cell": {"a": 18.331, "b": 3.543, "c": 9.366, "beta": 104.69}, "sites": [["Sr", "2a", 0, 0, 0], ["Nb", "2d", 0, 0.5, 0.5], ["Nb", "4i", 0.1403, 0, 0.486], ["Nb", "4i", 0.2125, 0, 0.8773], ["Se", "4i", 0.0744, 0, 0.689], ["Se", "4i", 0.2603, 0, 0.3408], ["Se", "4i", 0.3544, 0, 0.9988], ["Se", "4i", 0.4223, 0, 0.7045]], "relaxed_in": "r²SCAN", "starting_structure": "a calculated one from the Materials Project"}, "ground_state": {"method": "r²SCAN", "program": "dft", "energy_above_hull_meV_per_atom": 110, "magnetic_order": "antiferromagnetic", "kind_of_order_is_decided_in_this_method": false}, "notes_on_the_results": {"notes": ["With 2% less and more volume (steps of 0.02 in ln V), and the shape and atoms relaxed, in the same magnetic order, the pressure changes by +1.76 and −1.59 GPa, which is a bulk modulus of 83.7 GPa. Each 1% of volume changes a by 0.32%, b by 0.32% and c by 0.40%, and the angles too.", "The integral of the spin density's size, which is 0.07 μB per atom, changes by −5.60% when squeezed and by +7.38% when stretched, so d ln m/d ln V is 3.25.", "The remaining notes are on the crystal's structure and ground state.", "The magnetic order is undecided, since the lowest states are too close to rank with confidence. DFT often gives a metal weak moments that the real one lacks, so this one's may not be real."]}, "run_times": {"this_property": ["r²SCAN relaxation in a fixed cell, 9 runs (28 atoms, 180 k-points, spin-polarised): from 2.3 min (4 steps) to 5.0 min (6 steps) on 16 vCPUs (AMD EPYC), summing to 29 min."]}}